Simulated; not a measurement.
{"formula": "Au", "space_group": "Fm-3m", "property": "the elastic constants, and the bulk, shear and Young's moduli", "method": {"name": "small strains, starting from the crystal as relaxed in r²SCAN+rVV10", "program": "our DFT code", "run_in": "r²SCAN+rVV10", "as_run": ["Our DFT code strained the relaxed crystal, in r²SCAN+rVV10."], "in_general": "The cell is strained slightly along each independent direction, its atoms are relaxed, and the elastic constants are read from the stresses, in the ground state's own method and magnetic order. The moduli are Hill's means for a dense polycrystal at 0 K. They say how a perfect crystal gives at first, and nothing of when it yields or breaks. Our DFT code, VASP or ABINIT gives the forces and stresses, and our own scripts fit the constants to them. Outside our DFT code they also relax the atoms, and they correct VASP's stress for its cutoff."}, "notes": ["Our DFT code strained the relaxed crystal, in r²SCAN+rVV10."], "structure": {"cell": {"a": 4.1}, "sites": [["Au", "4a", 0, 0, 0]], "relaxed_in": "r²SCAN+rVV10", "starting_structure": "a measured one from the Crystallography Open Database"}, "values": {"bulk_modulus_in_GPa": 168, "shear_modulus_in_GPa": 22, "Young's_modulus_in_GPa": 62}, "notes_on_the_results": {"notes": ["Elastic constants in GPa (atoms relaxed under strains of about 2%): C₁₁ = 184, C₁₂ = 159, C₄₄ = 31.6.", "A polycrystal, by Hill's mean: bulk modulus 168 GPa, shear modulus 21.7 GPa, Young's modulus 62.3 GPa, Poisson's ratio 0.44."]}, "run_times": {"this_calculation": ["Our DFT code, r²SCAN+rVV10 relaxation in a fixed cell for the elastic constants, 2 runs (1 atom, 28×28×28 k-mesh, 1 step): 13 to 14 s each on 16 vCPUs (AMD EPYC)."]}}